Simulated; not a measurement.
{"material": "amorphous Zr₀.₈Ta₀.₂O₂.₁ on Si", "family": "amorphous insulators on silicon, germanium and other cubic channels", "design": {"channel": "Si", "host": "Zr", "guest": "Ta", "share": 0.2, "nitrogen": 0}, "what": "one cell of amorphous Zr₀.₈Ta₀.₂O₂.₁", "formula": "Ta6Zr24O63", "method": "Quenched from the melt with the learned potential PET-MAD, which also gave the vibrations, and relaxed with its cell in r²SCAN (our DFT code). The gap with vibrations is from one snapshot, so its difference from the gap at rest is noisy. A gap is at Γ. It passes over one filled level for every 20 anions, and up to as many empty ones that are spread over fewer than ten atoms. The optical permittivity is from r²SCAN in VASP.", "check_against_measurements": {"summary": "This method failed its check, against internal photoemission from one group on 12 channels and photoemission from seven groups on silicon. Between channels, a change in the insulator's conduction edge over the channel's valence edge was 0.68 eV off (root mean square), where 0.5 was allowed and predicting no change gives 0.70. A change of insulator was 0.69 eV off for electrons, against 0.64, and 0.87 for holes, against 0.92. Without silica, both were about twice as far off as predicting no change. Against internal photoemission, the conduction edges of insulators other than silica lay 0.5 eV too low on silicon, on average, and 0.5 eV too high on germanium. Barriers for holes were 0.7 eV too high on average, and Al₂O₃'s and HfO₂'s on silicon 0.9 to 2.3 eV too high. Nine of the alloy channels weren't compared, SiGe among them. The channel's gap, which the barrier for electrons subtracts, is unchecked, as are the density, the permittivity and the bonds.", "properties": {}}, "caveats": ["By our own rule, a cell is partly crystallised if its cations' strongest Bragg peak is over half a perfect crystal's. Glassy ones have 0.15 to 0.4 of it, and some lie between.", "The hybrid's gaps of these glasses can miss those of real films by about 2 eV either way. Silica's is 9.9 eV against a measured 8.9 (Afanas'ev and Stesmans, 2000)."], "quench_ps": 13.8, "partly_crystallised": false, "density_g_cm3": 5.814, "optical_permittivity_zz": 4.451, "gap_ev": {"r2scan": 4.215, "hse06": 5.296, "dielectric_dependent_pbe0": 5.828, "dielectric_dependent_pbe0_with_vibrations": 5.767}, "cations": {"Ta": {"anions_around": 6.0, "median_bond_angstrom": 1.991}, "Zr": {"anions_around": 6.542, "median_bond_angstrom": 2.127}}, "largest_force_left_ev_angstrom": 0.051, "structure_from_learned_potential": {"lattice_angstrom": [[10.819, 0.0, 0.0], [0.0, 10.819, 0.0], [0.0, 0.0, 10.819]], "sites_fractional": [["O", 0.6247, 0.1708, 0.884], ["O", 0.6899, 0.9163, 0.9655], ["O", 0.3227, 0.667, 0.4793], ["Zr", 0.2791, 0.4999, 0.5482], ["O", 0.1974, 0.9297, 0.1105], ["Zr", 0.542, 0.1206, 0.2718], ["Zr", 0.5493, 0.7461, 0.713], ["Zr", 0.2024, 0.016, 0.2769], ["O", 0.8967, 0.8584, 0.1158], ["O", 0.422, 0.7681, 0.0561], ["O", 0.2781, 0.5675, 0.1735], ["O", 0.596, 0.2192, 0.106], ["O", 0.6442, 0.7217, 0.1179], ["Zr", 0.5388, 0.3582, 0.9683], ["Zr", 0.776, 0.5038, 0.8409], ["O", 0.1198, 0.1956, 0.3422], ["O", 0.643, 0.6569, 0.5663], ["O", 0.0033, 0.6192, 0.2152], ["O", 0.8294, 0.2194, 0.0982], ["Zr", 0.7713, 0.2269, 0.4663], ["Zr", 0.6391, 0.0035, 0.6061], ["O", 0.5237, 0.932, 0.763], ["O", 0.779, 0.9307, 0.4841], ["O", 0.8233, 0.7628, 0.3392], ["O", 0.3929, 0.6733, 0.7475], ["O", 0.7381, 0.8521, 0.6986], ["O", 0.8809, 0.3611, 0.7938], ["Zr", 0.2964, 0.5474, 0.8418], ["O", 0.7585, 0.1446, 0.6435], ["O", 0.3622, 0.1155, 0.2666], ["Ta", 0.5509, 0.8733, 0.0972], ["O", 0.0914, 0.1503, 0.9833], ["O", 0.6572, 0.6687, 0.8402], ["O", 0.8456, 0.5636, 0.4798], ["O", 0.0012, 0.7702, 0.5703], ["Zr", 0.1272, 0.537, 0.0851], ["O", 0.1945, 0.4095, 0.9505], ["O", 0.5, 0.1525, 0.676], ["O", 0.9885, 0.0173, 0.6671], ["O", 0.9514, 0.2484, 0.5446], ["Zr", 0.457, 0.6008, 0.1407], ["O", 0.3522, 0.4154, 0.7183], ["O", 0.1503, 0.6458, 0.923], ["O", 0.6031, 0.4145, 0.7901], ["Zr", 0.5129, 0.3397, 0.6446], ["Zr", 0.807, 0.7938, 0.8752], ["Zr", 0.2061, 0.2362, 0.8729], ["O", 0.5113, 0.8584, 0.5368], ["O", 0.8637, 0.0805, 0.9022], ["O", 0.1147, 0.4418, 0.4573], ["Ta", 0.4523, 0.0764, 0.8422], ["Zr", 0.0672, 0.7091, 0.7519], ["O", 0.609, 0.1003, 0.4482], ["Zr", 0.9174, 0.1901, 0.738], ["Zr", 0.8779, 0.9424, 0.3042], ["Ta", 0.7217, 0.0976, 0.008], ["O", 0.1966, 0.0748, 0.5313], ["O", 0.632, 0.2934, 0.3329], ["Zr", 0.8188, 0.7514, 0.5425], ["O", 0.8548, 0.6325, 0.9798], ["Ta", 0.0959, 0.9322, 0.572], ["Zr", 0.6421, 0.5238, 0.4372], ["O", 0.8497, 0.1234, 0.3326], ["Zr", 0.9802, 0.2245, 0.2131], ["Ta", 0.1368, 0.2392, 0.5169], ["Zr", 0.0483, 0.9659, 0.0172], ["Zr", 0.9674, 0.4999, 0.3585], ["O", 0.8819, 0.653, 0.742], ["O", 0.1852, 0.8433, 0.6901], ["O", 0.5021, 0.9001, 0.2669], ["O", 0.1125, 0.2427, 0.7116], ["Zr", 0.7189, 0.3616, 0.183], ["O", 0.284, 0.062, 0.8271], ["O", 0.0485, 0.392, 0.1729], ["Zr", 0.8253, 0.6863, 0.1626], ["O", 0.6827, 0.377, 0.5526], ["O", 0.75, 0.5335, 0.2615], ["O", 0.2948, 0.3064, 0.5232], ["O", 0.0437, 0.9355, 0.3924], ["Ta", 0.4234, 0.788, 0.4057], ["O", 0.1681, 0.565, 0.6877], ["O", 0.7209, 0.4218, 0.9986], ["O", 0.3983, 0.2475, 0.9066], ["O", 0.282, 0.8817, 0.3767], ["O", 0.4722, 0.4676, 0.5074], ["O", 0.9903, 0.8441, 0.8755], ["O", 0.013, 0.0429, 0.1871], ["O", 0.8705, 0.3442, 0.3257], ["O", 0.5418, 0.4377, 0.1517], ["O", 0.4368, 0.5184, 0.9629], ["O", 0.4791, 0.0137, 0.0089], ["O", 0.5113, 0.6501, 0.3242], ["O", 0.6822, 0.012, 0.1745]]}, "structure_after_r2scan": {"lattice_angstrom": [[10.487, -0.253, 0.111], [-0.253, 11.067, -0.218], [0.111, -0.218, 10.551]], "sites_fractional": [["O", 0.6182, 0.1474, 0.8767], ["O", 0.6811, 0.9062, 0.9526], ["O", 0.2893, 0.6514, 0.4628], ["Zr", 0.2872, 0.505, 0.5694], ["O", 0.2148, 0.9412, 0.1018], ["Zr", 0.5427, 0.1251, 0.2709], ["Zr", 0.5604, 0.7486, 0.7453], ["Zr", 0.1925, 0.0147, 0.28], ["O", 0.8615, 0.8424, 0.1087], ["O", 0.4458, 0.7532, 0.9399], ["O", 0.2794, 0.5988, 0.1584], ["O", 0.5962, 0.2133, 0.1013], ["O", 0.6286, 0.7084, 0.1081], ["Zr", 0.5393, 0.3563, 0.9724], ["Zr", 0.7925, 0.5005, 0.8446], ["O", 0.1223, 0.2001, 0.3291], ["O", 0.6526, 0.6599, 0.5847], ["O", 0.0006, 0.6333, 0.2381], ["O", 0.8277, 0.2167, 0.092], ["Zr", 0.7709, 0.2238, 0.466], ["Zr", 0.6315, 0.9946, 0.6012], ["O", 0.5016, 0.9325, 0.7551], ["O", 0.7757, 0.9364, 0.4841], ["O", 0.8077, 0.7679, 0.3432], ["O", 0.4092, 0.6401, 0.7048], ["O", 0.7342, 0.8553, 0.7032], ["O", 0.8886, 0.3557, 0.7982], ["Zr", 0.3174, 0.5801, 0.8619], ["O", 0.7523, 0.1427, 0.645], ["O", 0.3622, 0.1038, 0.2727], ["Ta", 0.5272, 0.855, 0.063], ["O", 0.0982, 0.1986, 0.0044], ["O", 0.6771, 0.6616, 0.8534], ["O", 0.8554, 0.5728, 0.482], ["O", 0.0103, 0.7786, 0.5713], ["Zr", 0.1096, 0.5708, 0.0839], ["O", 0.1835, 0.446, 0.9484], ["O", 0.4709, 0.1524, 0.6831], ["O", 0.0086, 0.0219, 0.6645], ["O", 0.9541, 0.2403, 0.5417], ["Zr", 0.4702, 0.5888, 0.159], ["O", 0.348, 0.4093, 0.7525], ["O", 0.1673, 0.68, 0.9298], ["O", 0.6113, 0.4034, 0.796], ["Zr", 0.5033, 0.3346, 0.6479], ["Zr", 0.829, 0.7882, 0.9075], ["Zr", 0.213, 0.2842, 0.8714], ["O", 0.5057, 0.8469, 0.5205], ["O", 0.8668, 0.0781, 0.8977], ["O", 0.1218, 0.4307, 0.4691], ["Ta", 0.4296, 0.0711, 0.8412], ["Zr", 0.086, 0.7238, 0.7522], ["O", 0.6021, 0.0956, 0.4489], ["Zr", 0.9184, 0.1837, 0.7358], ["Zr", 0.8652, 0.946, 0.2904], ["Ta", 0.715, 0.0881, 0.0025], ["O", 0.2046, 0.0845, 0.5094], ["O", 0.6263, 0.288, 0.3372], ["Zr", 0.8203, 0.7631, 0.5448], ["O", 0.89, 0.6211, 0.9968], ["Ta", 0.1154, 0.9337, 0.561], ["Zr", 0.6489, 0.5259, 0.454], ["O", 0.8401, 0.1221, 0.3172], ["Zr", 0.9952, 0.2295, 0.1878], ["Ta", 0.1428, 0.244, 0.512], ["Zr", 0.0996, 0.003, 0.983], ["Zr", 0.9821, 0.4964, 0.3641], ["O", 0.8992, 0.6597, 0.7584], ["O", 0.2102, 0.8549, 0.6791], ["O", 0.4393, 0.8189, 0.2195], ["O", 0.1186, 0.2468, 0.7098], ["Zr", 0.7223, 0.3548, 0.1873], ["O", 0.2483, 0.0594, 0.8538], ["O", 0.0482, 0.4127, 0.1749], ["Zr", 0.8122, 0.675, 0.1768], ["O", 0.6849, 0.3726, 0.556], ["O", 0.7408, 0.5258, 0.2692], ["O", 0.3083, 0.3117, 0.5366], ["O", 0.0302, 0.9402, 0.3851], ["Ta", 0.3998, 0.7731, 0.4007], ["O", 0.1711, 0.5693, 0.7093], ["O", 0.7264, 0.4274, 0.009], ["O", 0.3911, 0.2392, 0.924], ["O", 0.2626, 0.8829, 0.3978], ["O", 0.4765, 0.4718, 0.5275], ["O", 0.009, 0.861, 0.8794], ["O", 0.0137, 0.0406, 0.1633], ["O", 0.8741, 0.3425, 0.3253], ["O", 0.529, 0.4221, 0.1653], ["O", 0.4502, 0.5133, 0.9725], ["O", 0.462, 0.0028, 0.0061], ["O", 0.515, 0.6348, 0.3457], ["O", 0.6533, 0.9965, 0.1705]]}, "run_times": ["r²SCAN and HSE06 on the channel's crystal in our DFT code (8 atoms): 26 s on 16 vCPUs (Intel Xeon).", "melt, quench and vibrations of the glass with PET-MAD, 6 runs (93 atoms): 1,764 to 1,951 s each on 4 vCPUs (AMD EPYC).", "r²SCAN relaxation of the glass in our DFT code, 6 runs (93 atoms): 109 to 373 s each on 16 vCPUs (AMD EPYC, Intel Xeon).", "levels of the glass in our DFT code, once with HSE06 and twice with dielectric-dependent PBE0, 6 runs (93 atoms): 173 to 375 s each on 16 vCPUs (AMD EPYC).", "melt and quench of the insulator on the channel with PET-MAD, 10 runs (228 atoms): 620 to 1,123 s each on 16 vCPUs (AMD EPYC, Intel Xeon).", "r²SCAN relaxation of the stack in our DFT code, 10 runs (228 atoms): 136 to 507 s each on 16 vCPUs (AMD EPYC, Intel Xeon)."]}